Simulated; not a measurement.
{"formula": "NaAg5F8", "space_group": "C2", "property": "effective masses", "method": {"name": "r²SCAN without spin–orbit coupling or phonons, as the bare bands' conductivity masses, averaged over each edge's carriers at 300 K", "program": "The DFT code and BoltzTraP2 26.3.1"}, "notes": ["A carrier's mass is the harmonic mean over directions.", "The distance to the next band is the least at one k-point, among the states within 0.1 eV of the edge.", "The moments are held in their order, which a real crystal may have lost at 300 K. Another order, even of nearly the same energy, can halve or double a heavy mass.", "Coordinates of k are in the reciprocal axes of the conventional cell.", "The remaining notes are on the crystal's structure and ground state.", "r²SCAN can choose the wrong magnetic order, or give one to a crystal that really has none."], "caution": "Some of these results are doubtful; see the notes after them.", "values": {"electron_mass_mₑ": 9.2, "electron_masses_by_direction_mₑ": {"along b": 6.8, "at 2° from c": 10, "at 2° from the normal to the bc plane": 12}, "electron_density_of_states_mass_mₑ": 9.6, "effective_density_of_conduction_states_at_300_K_per_cm3": 7.5e+20, "conduction_bottom_at": "zone-boundary point k = (1, 0, 0)", "distance_to_the_next_conduction_band_of_its_spin_eV": 2.11, "hole_mass_mₑ": 5.1, "hole_masses_by_direction_mₑ": {"at 9° from c": 3.5, "along b": 4.8, "at 9° from the normal to the bc plane": 10}, "hole_density_of_states_mass_mₑ": 5.9, "effective_density_of_valence_states_at_300_K_per_cm3": 3.6e+20, "valence_top_at": "Γ", "distance_to_the_next_valence_band_of_its_spin_eV": 0.12}, "structure": {"cell": {"a": 9.962, "b": 6.89, "c": 6.957, "beta": 129.02}, "sites": [["Na", "2a", 0, 0, 0], ["Ag", "2b", 0, 0.1627, 0.5], ["Ag", "4c", 0.1368, 0.5803, 0.8944], ["Ag", "4c", 0.241, 0.8415, 0.5693], ["F", "4c", 0.0655, 0.2744, 0.8646], ["F", "4c", 0.0822, 0.8821, 0.7763], ["F", "4c", 0.1624, 0.6443, 0.219], ["F", "4c", 0.1987, 0.5282, 0.6561]], "relaxed_in": "r²SCAN", "starting_structure": "a calculated one from the Alexandria database"}, "ground_state": {"method": "r²SCAN", "program": "dft", "energy_above_hull_meV_per_atom": 12, "magnetic_order": "antiferromagnetic", "kind_of_order_is_decided_in_this_method": false}, "notes_on_the_results": {"notes": ["The gap of these bands, 0.48 eV, is well under HSE06's, 1.58, so their edges may be other states than the real ones, or have other shapes.", "The remaining notes are on the crystal's structure and ground state.", "The crystal's relaxation began in space group I-4 with 14 atoms in the primitive cell, and didn't keep that symmetry.", "The magnetic order is undecided, since a start with parallel spins from this structure ends lower.", "Against the structure on which the magnetic orders were first compared, the lowest one's relaxation strains the crystal by up to 8.9% and shifts atoms by up to 0.32 Å.", "Relaxed from the crystal's structure, a start with parallel spins ends as low or lower, so the magnetic order is in doubt.", "Without a U, the gap in r²SCAN of a compound with moments on an open d shell can be several times too narrow."], "on_the_method": {"known_error": "We have no test on magnets or on bands as narrow as its electrons' and holes', whose masses depend strongly on the functional, and whose real carriers often hop as small polarons."}}, "run_times": {"this_property": ["r²SCAN single point with band energies, 4 runs (14 atoms, 500 k-points, spin-polarised): from 76 s (bands at 148 k-points) to 2.3 min (bands at 320 k-points) on 16 vCPUs (Intel Xeon), summing to 7.3 min.", "BoltzTraP2, band interpolation and Boltzmann transport (14 atoms, 12 bands, 421 irreducible k-points): 8 s on 4 vCPUs (Intel Xeon).", "Together these used 2.0 vCPU-hours."]}}